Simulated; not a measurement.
{"material": "ZrO2 with Nb on 3.12% of the cation sites and N on 1.56% of the anion sites, stress-free", "series": ["Fluorite oxides with 1 Nb on cation sites and 1 N on anion sites, in a cell of 32 formula units, stress-free: the host changes", "ZrO2 with 1 X on cation sites and 1 N on anion sites, in a cell of 32 formula units, stress-free: the element X changes", "ZrO2 with n Nb on cation sites and n N on anion sites, in a cell of 32 formula units, stress-free: the number n changes"], "method": "Plane-wave PAW DFT in our DFT code, with static nuclei, in a neutral periodic cell of 32 formula units, Zr31NbO63N. Structures were searched with the learned potential PET-MAD, which also proposed the steps, and relaxed on r²SCAN+rVV10's forces at the k-point (¼, ¼, ¼). Values in r²SCAN, PBEsol and LDA are each relaxed again in that functional, on its own lattice, and HSE06's are single points on the r²SCAN+rVV10 structures. Energies, gaps and charges are taken on four k-points that include Γ, after a search for lower electronic states, which also tries spin in the main method, and in the others if the gap is narrow. A gap is between the last filled and the first empty level there, a defect's included. The smooth cutoff is centred at 570 eV, or 510 eV in HSE06. The cell's edges are free and its angles held. The polar phase's long axis is a, its polar and spacer layers alternate along b, and its polar axis is c. Space groups are those of the pure oxides. The starting state was tested for a plateau by relaxing its atoms further, towards 0.001 eV/Å, and then its cell if they moved, and any fall of over 0.5 meV per formula unit was kept. The reversed states and any minimum on a route weren't tested so. The cations are in one fixed quasi-random arrangement. Coordinations are Hoppe's effective ones, with their weighted bond lengths. The dopants' and vacancies' sites aren't searched again in the reversed state, so it can differ in energy. Uniform reversal is a climbing elastic band on which the rows of anions along c are held in step, as is the ions' net shift along a and b. The atoms are otherwise free. A barrier is its top over the starting state. That top wasn't tested for a second unstable direction, so a lower way may lie beside it. The polarisation is half the charge that a reversal moves along c, by Berry phases. Those phases, and the images' and the reversed state's energies, are at (¼, ¼, ¼). The steepest slope is the field along c at which the band's own path would run downhill throughout. Nothing is relaxed in a field, so it only estimates the intrinsic coercive field. Real films switch by nuclei and moving walls, at lower fields. The free path holds no atoms, and its barrier depends on the cell's size. It was searched with PET-MAD, on which its way between the saddles rests. The other methods have only the saddle that is highest in the main one.", "known_errors": ["The checks against measurements give mean differences, for r²SCAN+rVV10 unless another method is named. Our marks were set beforehand. A value's is in brackets, and changes between compositions or stresses have to be within 50% of their size, with 80% going the right way.", "The polarisation by the tetragonal route, against spontaneous ones inferred from Y-doped HfO2 films: 12% off on 3 values (mark 20%). This met our marks.", "That polarisation, against √3 times the remanent one of (111) HfO2 films with Ce, Y or Zr: 2.1 times as large on 5 values (mark 20%); the changes are 46% off; 2 of 2 go the right way. This missed our marks. A remanent value counts only the part of a film that is polar and switches.", "The steepest slope of a uniform reversal's energy against its polarisation, on the route where it's least, against the coercive fields along c of (111) HfO2 films with Ce, Y or Zr: 7.7 times as large on 5 values (mark 50%). This missed our marks. Films switch by nuclei and moving walls.", "Barriers have no measured values. Other dopants weren't checked, nor the effects of vacancies or strain.", "VASP's r²SCAN+rVV10 differs by 4% on 22 barriers (of 74 meV per formula unit on average).", "In undoped crystals, on 24 barriers (of 106 meV per formula unit on average), the differences from the RPA are 5% for r²SCAN+rVV10, 7% for r²SCAN, 5% for PBEsol, 9% for LDA and 12% for HSE06.", "The free path is searched twice, the second time harder, and the lower sound one is kept. ", "Our DFT code warns that the Berry phases' mesh is coarse, but 2×2×4 k-points changed 15 polarisations by 0.3% at most.", "Another quasi-random arrangement of the dopants changed 48 uniform barriers by 11% on average, and 37 meV per formula unit at most."], "doubts": ["Some of these results are doubtful; see the notes after them."], "starting_state": {"r²SCAN+rVV10": {"a_b_c_A": [5.27, 5.055, 5.082], "volume_per_cation_site_A3": 33.85, "by_element": {"Nb": {"coordination": 6.2, "bond_A": 2.053, "bader_charge_e": 2.78}, "Zr": {"coordination": 6.7, "bond_A": 2.147, "bader_charge_e": 2.69}, "O": {"coordination": 3.4, "bond_A": 2.143, "bader_charge_e": -1.34}, "N": {"coordination": 3.3, "bond_A": 2.09, "bader_charge_e": -1.57}}, "mean_anion_shifts_from_fluorite_A": {"tetragonal_along_a": 0.36, "polar_along_c": 0.286, "antipolar_along_c": 0.28}}, "gap_eV": {"r²SCAN+rVV10": 3.61, "HSE06": 4.59}}, "uniform_reversal": {"by the tetragonal structure": {"motion": "The threefold oxygens go back through their fluorite sites, and the same layers end polar.", "barrier_meV_per_formula_unit": {"r²SCAN+rVV10": 39.1, "r²SCAN": 37.7, "PBEsol": 39.7, "LDA": 38.3, "HSE06": 37.9}, "polarisation_uC_per_cm2": {"r²SCAN+rVV10": 53.4, "r²SCAN": 51.3, "PBEsol": 54.3, "LDA": 56.3}, "steepest_slope_as_a_field_there_and_back_MV_per_cm": {"r²SCAN+rVV10": [10.0, 10.6], "r²SCAN": [9.5, 10.0], "PBEsol": [10.1, 10.6], "LDA": [10.7, 10.9]}, "reversed_state's_energy_meV_per_formula_unit": {"r²SCAN+rVV10": -0.2, "r²SCAN": -0.2, "PBEsol": -0.6, "LDA": -0.8}, "r²SCAN+rVV10": {"tetragonal_minimum": "yes", "anions'_mean_travel_against_the_cations_A": 0.572, "effective_charge_of_an_anion_over_that_travel_e": -1.97, "images": {"charge_switched_uC_per_cm2": [0.0, 7.7, 15.0, 22.5, 29.8, 40.8, 54.2, 67.6, 78.4, 85.4, 92.6, 99.5, 106.8], "energy_meV_per_formula_unit": [0.0, 6.6, 21.0, 34.6, 39.3, 32.1, 24.7, 32.0, 39.3, 34.7, 21.1, 6.5, -0.2], "largest_force_left_eV_per_A": 0.04}}, "top": {"r²SCAN+rVV10": {"a_b_c_A": [5.241, 5.085, 5.092], "volume_per_cation_site_A3": 33.93, "by_element": {"Nb": {"coordination": 5.0, "bond_A": 1.996, "bader_charge_e": 2.74}, "Zr": {"coordination": 6.3, "bond_A": 2.138, "bader_charge_e": 2.69}, "O": {"coordination": 3.2, "bond_A": 2.134, "bader_charge_e": -1.34}, "N": {"coordination": 2.8, "bond_A": 2.047, "bader_charge_e": -1.55}}, "mean_anion_shifts_from_fluorite_A": {"tetragonal_along_a": 0.309, "polar_along_c": -0.126, "antipolar_along_c": -0.09}}, "gap_eV": {"r²SCAN+rVV10": 3.75, "HSE06": 4.75}}}, "with the layers changing roles": {"motion": "The spacer layers turn polar as the polar ones turn into spacers. Halfway is the Pbcn structure, or the tetragonal one where the antipolar shift vanishes.", "barrier_meV_per_formula_unit": {"r²SCAN+rVV10": 102.3, "r²SCAN": 73.2, "PBEsol": 103.0, "HSE06": 54.2}, "HSE06_along_the_band": {"about": "The r²SCAN+rVV10 top is image 6, where the start is 0. HSE06 was run on each inner image whose r²SCAN+rVV10 energy over the start is positive and exceeds 80% of HSE06's at that top, and its highest counts as its top. Its own path wasn't relaxed.", "energy_by_image_meV_per_formula_unit": {"2": 30.3, "3": 50.8, "4": 52.7, "5": 42.9, "6": 39.3, "7": 44.2, "8": 54.2, "9": 52.0, "10": 31.6}}, "another_way": "In r²SCAN+rVV10 this band keeps an antipolar shift halfway, as the Pbcn structure does. A second band to the same state, begun by the tetragonal structure, has a barrier of 41.1 meV per formula unit. So this route's other values aren't for the lowest way to that state.", "polarisation_uC_per_cm2": {"r²SCAN+rVV10": 54.1, "r²SCAN": 51.9, "PBEsol": 54.9, "LDA": 57.1}, "steepest_slope_as_a_field_there_and_back_MV_per_cm": {"r²SCAN+rVV10": [15.7, 15.6], "r²SCAN": [12.4, 12.3]}, "reversed_state's_energy_meV_per_formula_unit": {"r²SCAN+rVV10": 1.7, "r²SCAN": 1.8, "PBEsol": 3.1, "LDA": 3.2}, "no_field": "In PBEsol and LDA the band takes another way, or is too irregular for one.", "antipolar_shift_near_halfway_A": {"r²SCAN+rVV10": 0.33, "r²SCAN": 0.37, "PBEsol": 0.34, "LDA": 0.01}, "r²SCAN+rVV10": {"anions'_mean_travel_against_the_cations_A": 0.576, "effective_charge_of_an_anion_over_that_travel_e": -1.99, "images": {"charge_switched_uC_per_cm2": [0.0, 11.3, 23.9, 35.2, 44.7, 52.6, 55.6, 54.2, 63.8, 73.3, 84.4, 97.1, 108.2], "energy_meV_per_formula_unit": [0.0, 12.6, 47.9, 82.9, 99.8, 102.4, 102.6, 102.3, 100.0, 83.0, 48.7, 13.9, 1.7], "largest_force_left_eV_per_A": 0.04}}, "top": {"r²SCAN+rVV10": {"a_b_c_A": [5.645, 5.008, 5.187], "volume_per_cation_site_A3": 36.66, "by_element": {"Nb": {"coordination": 5.1, "bond_A": 1.984, "bader_charge_e": 2.75}, "Zr": {"coordination": 5.7, "bond_A": 2.096, "bader_charge_e": 2.7}, "O": {"coordination": 2.9, "bond_A": 2.094, "bader_charge_e": -1.35}, "N": {"coordination": 2.2, "bond_A": 1.97, "bader_charge_e": -1.53}}, "mean_anion_shifts_from_fluorite_A": {"tetragonal_along_a": 0.542, "polar_along_c": -0.01, "antipolar_along_c": 0.346}}, "gap_eV": {"r²SCAN+rVV10": 3.89, "HSE06": 4.9}}}, "across the cation planes": {"motion": "The threefold oxygens go on through a plane of cations, by the Pbcm structure. That moves charge the opposite way to the other two routes.", "barrier_meV_per_formula_unit": {"r²SCAN+rVV10": 127.4, "r²SCAN": 140.0, "PBEsol": 131.9, "LDA": 128.6, "HSE06": 160.2}, "polarisation_uC_per_cm2": {"r²SCAN+rVV10": 66.1, "r²SCAN": 67.6, "PBEsol": 66.0, "LDA": 65.9}, "steepest_slope_as_a_field_there_and_back_MV_per_cm": {"r²SCAN+rVV10": [13.7, 13.3], "r²SCAN": [14.6, 14.2], "PBEsol": [14.5, 14.1], "LDA": [15.1, 15.2]}, "reversed_state's_energy_meV_per_formula_unit": {"r²SCAN+rVV10": 4.6, "r²SCAN": 5.2, "PBEsol": 3.9, "LDA": 3.3}, "r²SCAN+rVV10": {"anions'_mean_travel_against_the_cations_A": 0.691, "effective_charge_of_an_anion_over_that_travel_e": -2.02, "images": {"charge_switched_uC_per_cm2": [0.0, 8.7, 19.6, 33.8, 49.6, 66.4, 83.0, 98.6, 112.7, 123.6, 132.3], "energy_meV_per_formula_unit": [0.0, 8.0, 33.3, 73.8, 111.9, 127.5, 113.2, 77.6, 38.3, 12.7, 4.6], "largest_force_left_eV_per_A": 0.05}}, "top": {"r²SCAN+rVV10": {"a_b_c_A": [5.293, 5.0, 4.991], "volume_per_cation_site_A3": 33.02, "by_element": {"Nb": {"coordination": 5.6, "bond_A": 2.011, "bader_charge_e": 2.76}, "Zr": {"coordination": 6.1, "bond_A": 2.128, "bader_charge_e": 2.67}, "O": {"coordination": 3.0, "bond_A": 2.111, "bader_charge_e": -1.33}, "N": {"coordination": 3.5, "bond_A": 2.082, "bader_charge_e": -1.56}}, "mean_anion_shifts_from_fluorite_A": {"tetragonal_along_a": 0.371, "polar_along_c": 0.621, "antipolar_along_c": 0.621}}, "gap_eV": {"r²SCAN+rVV10": 3.69, "HSE06": 4.68}}}}, "easiest_uniform_route": {"r²SCAN+rVV10": "by the tetragonal structure or with the layers changing roles (within 2 meV)", "note": "r²SCAN+rVV10 counts the second band with the layers changing roles. The other methods have only the first bands."}, "lowest_free_path_found": {"search": "PET-MAD relaxed 14 paths, towards 3 reversed states. The one that was kept, by its r²SCAN+rVV10 top, began as the route by the tetragonal structure, taken as a moving front. It has 2 high summits in PET-MAD, of which r²SCAN+rVV10 refined 1. No path began from the second, lower band with the layers changing roles, which might have led to a lower one.", "barrier_meV_per_formula_unit": {"r²SCAN+rVV10": 38.8, "r²SCAN": 37.5, "PBEsol": 38.7, "LDA": 35.4, "HSE06": 37.4}, "note": "Its rows of oxygen are in step at its top, as at a saddle of uniform reversal, though a single atom can lead the motion there.", "r²SCAN+rVV10": {"barrier_eV_per_cell": 1.24, "rows_of_oxygen_at_the_top": {"under a fifth of the way": 0, "on their way": 8, "over four fifths of the way": 0}}, "top": {"r²SCAN+rVV10": {"a_b_c_A": [5.242, 5.085, 5.093], "volume_per_cation_site_A3": 33.94, "by_element": {"Nb": {"coordination": 5.1, "bond_A": 2.0, "bader_charge_e": 2.74}, "Zr": {"coordination": 6.3, "bond_A": 2.138, "bader_charge_e": 2.69}, "O": {"coordination": 3.2, "bond_A": 2.135, "bader_charge_e": -1.34}, "N": {"coordination": 2.9, "bond_A": 2.052, "bader_charge_e": -1.56}}, "mean_anion_shifts_from_fluorite_A": {"tetragonal_along_a": 0.309, "polar_along_c": -0.127, "antipolar_along_c": -0.092}}, "gap_eV": {"r²SCAN+rVV10": 3.75, "HSE06": 4.75}}}, "changes": {"from": "ZrO2, stress-free", "the barrier to uniform reversal by the tetragonal structure, in meV per formula unit": {"r²SCAN+rVV10": -3.1, "r²SCAN": -3.1, "PBEsol": -1.8, "LDA": -0.7, "HSE06": -3.2, "methods_agree_on_the_sign": "too close to tell"}, "the barrier to uniform reversal with the layers changing roles, in meV per formula unit": {"r²SCAN+rVV10": -6.8, "r²SCAN": -6.0, "PBEsol": -5.0, "HSE06": -5.3, "methods_agree_on_the_sign": "yes among these, but there is no value in LDA", "note": "The other case's record lists a doubt on this."}, "the barrier to uniform reversal across the cation planes, in meV per formula unit": {"r²SCAN+rVV10": -1.7, "r²SCAN": -2.4, "PBEsol": -2.9, "LDA": -2.1, "HSE06": -3.6, "methods_agree_on_the_sign": "too close to tell"}, "the barrier on the lowest free path found, in meV per formula unit": {"r²SCAN+rVV10": -3.4, "r²SCAN": -3.3, "PBEsol": -2.9, "LDA": -2.9, "HSE06": -3.5, "methods_agree_on_the_sign": "yes"}, "the polarisation that reverses by the tetragonal structure, in μC/cm²": {"r²SCAN+rVV10": -0.3, "r²SCAN": -0.4, "PBEsol": -0.2, "LDA": -0.1, "methods_agree_on_the_sign": "too close to tell"}, "the polarisation that reverses across the cation planes, in μC/cm²": {"r²SCAN+rVV10": -0.4, "r²SCAN": -0.2, "PBEsol": -0.2, "LDA": -0.2, "methods_agree_on_the_sign": "too close to tell"}}, "r²SCAN+rVV10_structure_at_the_top_by_the_tetragonal_structure": {"cell_A": [[10.482, 0.0, 0.0], [0.0, 10.171, 0.0], [0.0, 0.0, 10.185]], "fractional_positions": {"Nb": "0.9906 0.0094 0.0331", "Zr": "0.9944 0.0035 0.5264; 0.0048 0.2454 0.2735; 0.0047 0.2461 0.7773; 0.9935 0.5034 0.0271; 0.9941 0.5020 0.5262; 0.0034 0.7488 0.2754; 0.0061 0.7497 0.7775; 0.2572 0.0052 0.2782; 0.2579 0.0002 0.7749; 0.2452 0.2481 0.0273; 0.2427 0.2481 0.5281; 0.2547 0.5044 0.2766; 0.2557 0.5021 0.7770; 0.2457 0.7470 0.0238; 0.2424 0.7467 0.5260; 0.4914 0.0033 0.0282; 0.4949 0.0030 0.5265; 0.5061 0.2477 0.2784; 0.5071 0.2473 0.7770; 0.4938 0.5025 0.0276; 0.4942 0.5031 0.5269; 0.5070 0.7463 0.2782; 0.5088 0.7461 0.7761; 0.7573 0.0038 0.2749; 0.7559 0.0032 0.7765; 0.7426 0.2437 0.0283; 0.7446 0.2472 0.5262; 0.7571 0.5014 0.2770; 0.7578 0.5035 0.7773; 0.7424 0.7454 0.0284; 0.7461 0.7483 0.5267", "O": "0.1466 0.1193 0.1494; 0.1041 0.1175 0.3997; 0.1466 0.1188 0.6531; 0.0970 0.1107 0.9053; 0.0909 0.3657 0.1314; 0.1615 0.3631 0.3814; 0.0880 0.3614 0.6303; 0.1623 0.3554 0.8772; 0.1460 0.6255 0.1512; 0.1018 0.6189 0.3994; 0.1472 0.6181 0.6501; 0.1035 0.6148 0.8995; 0.0825 0.8707 0.1241; 0.1609 0.8607 0.3757; 0.0898 0.8622 0.6281; 0.1669 0.8532 0.8715; 0.3951 0.1350 0.1492; 0.3539 0.1348 0.3995; 0.3975 0.1323 0.6490; 0.3507 0.1303 0.8993; 0.3382 0.3905 0.1310; 0.4110 0.3903 0.3806; 0.3388 0.3883 0.6317; 0.4107 0.3857 0.8831; 0.3968 0.6345 0.1475; 0.3530 0.6344 0.3976; 0.3971 0.6331 0.6482; 0.3543 0.6306 0.8985; 0.3343 0.8914 0.1286; 0.4118 0.8905 0.3789; 0.3400 0.8883 0.6286; 0.4137 0.8864 0.8809; 0.6426 0.1151 0.1493; 0.6039 0.1179 0.3990; 0.6476 0.1177 0.6486; 0.6018 0.1161 0.8991; 0.5883 0.3601 0.1306; 0.6606 0.3619 0.3810; 0.5883 0.3616 0.6303; 0.6627 0.3614 0.8800; 0.6459 0.6153 0.1492; 0.6039 0.6171 0.3993; 0.6482 0.6182 0.6486; 0.6039 0.6161 0.8987; 0.5867 0.8601 0.1296; 0.6611 0.8619 0.3816; 0.5910 0.8632 0.6317; 0.6651 0.8602 0.8805; 0.8536 0.1333 0.3962; 0.8969 0.1325 0.6446; 0.8513 0.1392 0.8903; 0.8391 0.3854 0.1318; 0.9106 0.3874 0.3814; 0.8386 0.3872 0.6320; 0.9138 0.3927 0.8793; 0.8959 0.6296 0.1487; 0.8533 0.6334 0.3968; 0.8986 0.6318 0.6478; 0.8542 0.6381 0.8968; 0.8400 0.8793 0.1374; 0.9094 0.8861 0.3869; 0.8428 0.8835 0.6395; 0.9173 0.8967 0.8895", "N": "0.8972 0.1249 0.1409"}}, "notes_on_the_results": {"doubts": ["In LDA the band with the layers changing roles settled on another way than in r²SCAN+rVV10, so its top (39.9 meV per formula unit) isn't counted as this route's barrier.", "In r²SCAN+rVV10 the band with the layers changing roles turns sharply at its highest image, which thus wasn't climbing when the band ended. So that barrier is only that image's height, and may be no saddle's."]}, "run_times": ["tighter r²SCAN+rVV10 relaxations of the phases in our DFT code, 4 runs (96 atoms): 57 to 161 s each on 8 vCPUs (AMD EPYC, Intel Xeon).", "one route's r²SCAN+rVV10 relaxations and elastic bands in our DFT code, with starts and steps from PET-MAD, 4 runs (96 atoms): 769 to 1,788 s each on 8 vCPUs (AMD EPYC, Intel Xeon).", "a search for paths with PET-MAD, and its r²SCAN+rVV10 saddles in our DFT code, 2 runs (96 atoms): 1,482 to 2,321 s each on 16 vCPUs (Intel Xeon).", "r²SCAN+rVV10 single points in our DFT code, with a search for lower electronic states and Bader charges (96 atoms): 3,758 s on 8 vCPUs (Intel Xeon).", "the phases, bands and saddle relaxed again in r²SCAN, in our DFT code, with steps from PET-MAD (96 atoms): 2,764 s on 8 vCPUs (Intel Xeon).", "tighter r²SCAN relaxations of the phases in our DFT code (96 atoms): 400 s on 8 vCPUs (Intel Xeon).", "r²SCAN single points in our DFT code, with a search for lower electronic states (96 atoms): 520 s on 8 vCPUs (AMD EPYC).", "the phases, bands and saddle relaxed again in PBEsol, in our DFT code, with steps from PET-MAD (96 atoms): 2,360 s on 8 vCPUs (Intel Xeon).", "tighter PBEsol relaxations of the phases in our DFT code (96 atoms): 93 s on 8 vCPUs (AMD EPYC).", "PBEsol single points in our DFT code, with a search for lower electronic states (96 atoms): 208 s on 8 vCPUs (AMD EPYC).", "the phases, bands and saddle relaxed again in LDA, in our DFT code, with steps from PET-MAD (96 atoms): 2,134 s on 8 vCPUs (Intel Xeon).", "tighter LDA relaxations of the phases in our DFT code (96 atoms): 191 s on 8 vCPUs (Intel Xeon).", "LDA single points in our DFT code, with a search for lower electronic states (96 atoms): 199 s on 8 vCPUs (Intel Xeon).", "HSE06 single points in our DFT code, with a search for lower electronic states (96 atoms): 4,495 s on 16 vCPUs (Intel Xeon).", "r²SCAN+rVV10 single points in our DFT code, with a search for lower electronic states and Berry phases (96 atoms): 1,509 s on 8 vCPUs (AMD EPYC).", "r²SCAN single points in our DFT code, with a search for lower electronic states and Berry phases (96 atoms): 2,346 s on 8 vCPUs (Intel Xeon).", "PBEsol single points in our DFT code, with a search for lower electronic states and Berry phases (96 atoms): 516 s on 8 vCPUs (AMD EPYC).", "LDA single points in our DFT code, with a search for lower electronic states and Berry phases (96 atoms): 590 s on 8 vCPUs (Intel Xeon).", "r²SCAN+rVV10 single points in our DFT code, with a search for lower electronic states (96 atoms): 145 s on 8 vCPUs (AMD EPYC).", "HSE06 single points in our DFT code, with a search for lower electronic states (96 atoms): 67 s on one H100."]}